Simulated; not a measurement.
{"formula": "BaPd2Zn9", "space_group": "I4_1/amd", "property": "electric field gradients and quadrupole couplings", "method": {"name": "r²SCAN", "program": "our DFT code", "known_error": "In our tests on 74 crystals, 83 quadrupole couplings of various elements lay typically 10% from the measured ones, and within 25% four times in five, though small ones can be far off."}, "notes": ["The gradients are for atoms at rest. Vzz is the tensor's principal value of largest size. A coupling is the size of eQVzz/h, for the isotope's tabulated quadrupole moment Q (Stone, IAEA, INDC(NDS)-0833, 2021). A site's number counts its element's sites in the structure's order.", "The gradient at Pd is what is left of large parts that cancel. In our repeats of gradients over 0.3 × 10²¹ V/m² that passed our other checks, our DFT code's and VASP's sizes differed by over a quarter at 3 of 36 sites of Pd and 12 of 55 of Pt."], "caution": "Some of these results are doubtful; see the notes after them.", "structure": {"origin_choice": 2, "cell": {"a": 10.729, "c": 7.002}, "sites": [["Ba", "4a", 0, 0.75, 0.125], ["Pd", "8d", 0, 0, 0.5], ["Zn", "4b", 0, 0.25, 0.375], ["Zn", "32i", 0.1249, 0.0412, 0.1895]], "relaxed_in": "r²SCAN", "starting_structure": "a calculated one from the Alexandria database"}, "values": {"sites": {"Ba": {"Vzz_1e21_V_per_m2": 0.28, "asymmetry": 0.0, "isotope": "137Ba", "quadrupole_coupling_size_MHz": 1.59, "highest_NQR_line_MHz": 0.793}, "Pd": {"Vzz_1e21_V_per_m2": 4.94, "asymmetry": 0.42, "isotope": "105Pd", "quadrupole_coupling_size_MHz": 78.8, "highest_NQR_line_MHz": 22.9}, "Zn1": {"Vzz_1e21_V_per_m2": 3.83, "asymmetry": 0.0, "Vzz_axis": "along c", "isotope": "67Zn", "quadrupole_coupling_size_MHz": 11.3, "highest_NQR_line_MHz": 3.39}, "Zn2": {"Vzz_1e21_V_per_m2": -4.14, "asymmetry": 0.65, "Vzz_axis": "towards a neighbouring Zn", "isotope": "67Zn", "quadrupole_coupling_size_MHz": 12.2, "highest_NQR_line_MHz": 3.42}}}, "ground_state": {"method": "r²SCAN", "program": "our DFT code", "energy_above_hull_meV_per_atom": 16, "magnetic_order": "none"}, "notes_on_the_results": {"notes": ["At Ba and Pd, a coarser mesh of k-points may change the gradient by up to a quarter, or by 0.04 × 10²¹ V/m² where it is small."]}, "run_times": {"this_property": ["Our DFT code, r²SCAN single point with electric field gradients, 2 runs (24 atoms): 21 s (256 k-points) and 33 s (500 k-points) on 16 vCPUs (AMD EPYC)."]}}